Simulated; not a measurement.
{"subject": "CdTe with Sb on 1.56% of the Te sites (2.3×10²⁰ cm⁻³)", "series": ["Dopants on 1.56% of the Te sites of CdTe (2.3×10²⁰ cm⁻³)", "Sb on Te in CdTe"], "host": {"name": "CdTe", "space_group": "F-43m", "conventional_vectors_ang": {"a": [6.517, 0.0, 0.0], "b": [0.0, 6.517, 0.0], "c": [0.0, 0.0, 6.517]}, "about": "Its lattice was relaxed beforehand in our DFT code, with r²SCAN+rVV10.", "conduction_edge_at": "Γ", "valence_edge_at": "Γ"}, "cell": {"about": "One neutral dopant in a periodic cell with the undoped lattice, so the dopants form an ordered array, all of them substitutional, with no pairs, clusters or compensating defects. It doesn't show whether so much can be dissolved, or how much of it would be active in a real sample. In particular, one neutral dopant can't form a negative DX centre by taking another's electron.", "formula": "Cd64Te63Sb", "nearest_dopants_apart_ang": 18.4, "vectors_ang": [[0.0, 13.034, 13.034], [13.034, 0.0, 13.034], [13.034, 13.034, 0.0]]}, "structure": {"method": "r²SCAN in VASP 6.6.1 (our patched build), on a k-mesh of 3×3×3, through Γ, with our own optimiser. PBEsol first relaxed 6 starts with no symmetry in a cell of 64 atoms: the dopant on its site, with its neighbours moved out or in, with a bond broken in either of two ways, and shaken. r²SCAN then relaxed the lowest few there, each with the symmetry that it nearly had, and the best once more with no symmetry and a bond stretched. The lowest, and up to three others that might be lower at this concentration, were then relaxed in this cell. A form with less symmetry is taken only if it's lower by about 0.03 eV. In r²SCAN, a dopant whose valence differs from the replaced atom's began with a moment, and unless one is given lost it, or was lower without it. A hybrid's own relaxation, which wasn't run, might trap a carrier that this leaves free.", "site": "Te site, beside 4 Cd", "point_group": "-43m", "keeps_the_site's_symmetry": true, "dopant's_move_ang": 0.0, "bonds_ang": ["Cd 2.745", "Cd 2.745", "Cd 2.745", "Cd 2.745"], "the_replaced_atom's_bonds_ang": ["Cd 2.822", "Cd 2.822", "Cd 2.822", "Cd 2.822"], "atoms_near_the_dopant_ang": ["Sb 0.000 0.000 0.000", "Cd -1.585 1.585 1.585", "Cd 1.585 -1.585 1.585", "Cd -1.585 -1.585 -1.585", "Cd 1.585 1.585 -1.585"]}, "lattice_strain": {"method": "r²SCAN in VASP 6.6.1 (our patched build): the doped cell's stress, less the undoped cell's and corrected for the plane waves' cutoff and the forces left on its atoms, over the host's stiffness. This is the strain that would free the cell, to first order, averaged over the dopant's orientations. It includes the free carriers' own effect. The bands below are at the undoped lattice, and the gap's further change is the undoped host's under this strain, in r²SCAN.", "known_error": "Against measured lattices, for 17 dopants in Si, Ge, diamond, GaAs, GaSb and two oxides, the median error in the strain over the dopants' density was 0.25 Å³, or 9%, with every sign right, which passed our check. In those oxides, Nb's in SrTiO₃ was 1% too large, and Sn's in In₂O₃ 37% too small. It has no layered host.", "mean_linear_strain_percent": -0.015, "linear_strain_over_the_dopants'_density_ang3": -0.65, "gap's_further_change_eV": 0.001}, "bands": {"method": "Each method is a self-consistent run in VASP 6.6.1 (our patched build) on the structure above, with a Gaussian smearing of 0.08 eV and no spin–orbit coupling. Our own script unfolds its orbitals by projecting them on the host's Bloch states. A doped cell's band edge is where most of the weight of the host's edge state has gone, so the dopant's own states may lie in the gap beyond it. Where the dopant splits degenerate states, an edge or valley is the mean of those that fold onto one k-point of the cell. Changes are from the same cell with no dopant, and an edge's own shift is against the mean potential at the cores of the host's atoms beyond the dopant's neighbours. A share on an atom is that of the weight within all the atoms' spheres. Carriers count as free where over half of their orbital (or 35%, if that gives a whole number of them) lies on the host's few states nearest the edge, or nearly all on its nearest dozen, and the edge itself holds some. Two filled orbitals that share one such state evenly count as one. The plane waves reach 330 eV, with the PAW files Cd_GW, Sb_GW and Te_GW. Levels are from the doped cell's valence edge, and their ranges are over the k-points that were run. The dopant's own are the states with over a quarter of their weight on it, within the energies that were looked at. For these levels, an edge that isn't well defined is taken as the undoped cell's, aligned by the potential at the cores, or, in a cell with no free carriers or partly filled band, as its lowest empty level, if that is higher.", "known_error": "Which of a dopant's carriers are bound, and its own levels, weren't checked against measurements, and one dopant in a cell can't be a mixture of charge states. Mo on 6.25% of In₂O₃'s In sites has no free electrons here in HSE06, though measured Mo-doped films have 2 to 5×10²⁰ cm⁻³. In our tests on F in ZnO and Al in Si, a cutoff of 620 eV with finer grids moved the meta-GGAs' change of gap, Fermi level and mass by at most 1%. For Al in 54 atoms of Si, a finer k-mesh moved HSE06's by 3%, 1% and under 1%. The array's shape matters. For 147 dopants in two shapes of cell, scaled to one concentration, r²SCAN's change of gap differed by a median of 0.012 eV (28% of it), and for one in ten by over 0.04 eV, or more than its own size.", "r²SCAN, a meta-GGA": {"k_mesh": "3×3×3, through Γ", "spin": "It was started with a moment, and lost it.", "outcome": "The dopant mixes so strongly with the host's valence band that its holes are neither clearly free nor clearly bound, so they are given no number, Fermi level or mass.", "undoped_gap_eV": 1.208, "conduction_edge": {"shift_eV": 0.028, "weight_kept_percent": 100, "on_the_dopant_percent": 0.7}, "valence_edge": {"note": "It isn't well defined, since the dopant spreads its weight over levels that lie well apart.", "split_between": [{"shift_eV": -0.168, "weight_percent": 26}, {"shift_eV": 0.111, "weight_percent": 73}]}, "valence_band_at_the_level_that_one_hole_for_each_dopant_would_reach": {"slope_over_the_undoped_band's": 0.84, "at_each_pair_of_k_points": [1.01, 0.79, 0.8, 0.81], "with_only_the_seven_nearest_put_down_to_the_array": 0.8, "with_the_array's_own_slowing": 0.63, "weight_kept_percent": 61, "on_the_dopant_percent": 16.0, "mostly_in_its_shell": "p", "on_the_replaced_atom_when_undoped_percent": 1.3}}, "TASK, a meta-GGA made for band gaps": {"k_mesh": "3×3×3, through Γ", "spin": "It was started with a moment, and lost it.", "outcome": "The dopant mixes so strongly with the host's valence band that its holes are neither clearly free nor clearly bound, so they are given no number, Fermi level or mass.", "undoped_gap_eV": 1.981, "conduction_edge": {"shift_eV": 0.027, "weight_kept_percent": 100, "on_the_dopant_percent": 0.6}, "valence_edge": {"note": "It isn't well defined, since the dopant spreads its weight over levels that lie well apart.", "split_between": [{"shift_eV": -0.16, "weight_percent": 31}, {"shift_eV": 0.131, "weight_percent": 68}]}, "valence_band_at_the_level_that_one_hole_for_each_dopant_would_reach": {"slope_over_the_undoped_band's": 0.8, "at_each_pair_of_k_points": [0.99, 0.74, 0.75, 0.77], "with_only_the_seven_nearest_put_down_to_the_array": 0.76, "with_the_array's_own_slowing": 0.57, "weight_kept_percent": 56, "on_the_dopant_percent": 19.0, "mostly_in_its_shell": "p", "on_the_replaced_atom_when_undoped_percent": 1.3}, "impurity_bands_in_the_gap": [{"mean_eV": 0.07, "range_eV": [0.04, 0.13], "filled_percent": 72, "on_the_dopant_percent": 19, "on_its_neighbours_percent": 10, "can_hold_electrons": 2}], "dopant's_own_levels": [{"shell": "p", "lies": "in the valence band", "mean_eV": -0.13, "range_eV": [-0.2, -0.06], "filled_percent": 100, "on_the_dopant_percent": 29}], "energies_looked_at_eV": [-1.1, 4.2]}, "LAK, a meta-GGA made for gaps and bonding": {"k_mesh": "3×3×3, through Γ", "spin": "It was started with a moment, and lost it.", "outcome": "The dopant mixes so strongly with the host's valence band that its holes are neither clearly free nor clearly bound, so they are given no number, Fermi level or mass.", "undoped_gap_eV": 1.41, "conduction_edge": {"shift_eV": 0.027, "weight_kept_percent": 100, "on_the_dopant_percent": 0.7}, "valence_edge": {"note": "It isn't well defined, since the dopant spreads its weight over levels that lie well apart.", "split_between": [{"shift_eV": -0.156, "weight_percent": 30}, {"shift_eV": 0.124, "weight_percent": 69}]}, "valence_band_at_the_level_that_one_hole_for_each_dopant_would_reach": {"slope_over_the_undoped_band's": 0.81, "at_each_pair_of_k_points": [1.01, 0.76, 0.77, 0.79], "with_only_the_seven_nearest_put_down_to_the_array": 0.78, "with_the_array's_own_slowing": 0.59, "weight_kept_percent": 57, "on_the_dopant_percent": 18.0, "mostly_in_its_shell": "p", "on_the_replaced_atom_when_undoped_percent": 1.3}, "impurity_bands_in_the_gap": [{"mean_eV": 0.06, "range_eV": [0.03, 0.12], "filled_percent": 72, "on_the_dopant_percent": 19, "on_its_neighbours_percent": 10, "can_hold_electrons": 2}], "dopant's_own_levels": [{"shell": "p", "lies": "in the valence band", "mean_eV": -0.15, "range_eV": [-0.21, -0.07], "filled_percent": 100, "on_the_dopant_percent": 29}], "energies_looked_at_eV": [-1.1, 3.7]}, "no_result": {"HSE06": "It wasn't run in this cell."}}, "run_times": ["PBEsol relaxation of a doped cell in VASP, 6 runs (64 atoms): 357 to 1,212 s each on 8 vCPUs (AMD EPYC, Intel Xeon).", "r²SCAN relaxation of a doped cell in VASP, 4 runs (64 to 128 atoms): 822 to 8,406 s each on 32 vCPUs (AMD EPYC, Intel Xeon).", "r²SCAN bands of the doped cell in VASP, 2 runs (128 atoms): 3,500 to 8,869 s each on 32 vCPUs (AMD EPYC).", "r²SCAN bands of the undoped cell in VASP (128 atoms): 5,510 s on 32 vCPUs (AMD EPYC).", "r²SCAN bands of the undoped cell with carriers in a uniform background in VASP (128 atoms): 4,606 s on 32 vCPUs (AMD EPYC).", "TASK bands of the doped cell in VASP (128 atoms): 9,141 s on 32 vCPUs (AMD EPYC).", "TASK bands of the undoped cell in VASP (128 atoms): 4,018 s on 32 vCPUs (Intel Xeon).", "TASK bands of the undoped cell with carriers in a uniform background in VASP (128 atoms): 3,218 s on 32 vCPUs (AMD EPYC).", "LAK bands of the doped cell in VASP (128 atoms): 7,646 s on 32 vCPUs (AMD EPYC).", "LAK bands of the undoped cell in VASP (128 atoms): 5,283 s on 32 vCPUs (AMD EPYC).", "LAK bands of the undoped cell with carriers in a uniform background in VASP (128 atoms): 5,740 s on 32 vCPUs (AMD EPYC).", "r²SCAN stress of the doped cell in VASP (128 atoms): 9,927 s on 32 vCPUs (AMD EPYC).", "r²SCAN stress of the undoped cell in VASP (128 atoms): 3,482 s on 32 vCPUs (AMD EPYC)."]}